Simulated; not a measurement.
{"step": "cyclo[SiSiSi]* → SiSiSi*", "face": "Ru(10-15)", "about": "Part of a survey of atoms and small clusters of C, B, Si and P, some with N or O, which a precursor or co-reactant might leave in the thermal atomic layer deposition of Ru on itself. The slab was cut from the crystal at rev-vdW-DF2's lattice (a = 2.711, c = 4.276 Å), and is 7.2 Å thick, with its lowest 50% of atoms held. It has narrow (0001) terraces, between steps of both close-packed sorts. In rev-vdW-DF2's tests of this slab with Cl, CO and an adatom, a finer k-mesh than the energies' moved an energy of adsorption by up to 0.01 eV (0.6%), a wider cell (where the site was the same) by 0.01 eV (0.6%), and more held layers by 0.13 eV (7.0%), where the percentages are of those energies' mean size.", "method": "Plane-wave PAW DFT in our DFT code. rev-vdW-DF2 made the structures and vibrations, from starts that learned potentials proposed, and r²SCAN+rVV10, optB88-vdW and RPBE are single points on those structures. optB88-vdW is close kin to rev-vdW-DF2, so their agreement shows little, and RPBE has no dispersion, so it binds large fragments too weakly. A star marks what is adsorbed. Each fragment is alone in its cell on a clean face, where a film that grows is crowded and rough. Energies are electronic, with no zero-point energy unless they say so. The slab is Ru80, with its lowest 40 atoms held, in a cell of 1.35 nm² by 22.5 Å, with a dipole correction. Its k-mesh is 2×2 shifted for structures and 3×3 for energies, which are extrapolated from a Gaussian smearing of 0.2 eV. Each energy had a search for lower electronic states. rev-vdW-DF2's also tested for a magnet, and the other methods have spin only where it found one. Wavenumbers are with the slab held still, so by the reduced mass the stretch of a bond to one of its atoms is too low, by up to about half where that atom is much the lighter. Reactants and products are each at their lowest found, and apart, from runs that aren't among those timed here. Atoms count as bonded within 1.22 times the sum of their covalent radii plus 0.1 Å, and hollows of different stacking aren't told apart.", "search": "The learned potential PET-MAD began 18 scans and 40 guesses with the bonds half made, and refined the lowest, which it also tried at 24 other places. Another learned potential climbed from 32 copies of the lowest tops. DFT tried 1 of the lowest paths, and a lower one may exist. Moves between sites and conformers are taken to be faster than the step. One calculator jumped between all these structures, which is the likely cause of any warning on its trajectory's energy.", "known_errors": ["Against 15 barriers of small molecules on Ru, Rh, Ir and NiAl, derived from measurements (three are those of functionals that match molecular beams, one of them RPBE), the mean absolute error was 0.41 eV (46% of the mean size) in rev-vdW-DF2, 0.50 (55%) in r²SCAN+rVV10, 0.35 (39%) in optB88-vdW and 0.16 (18%) in RPBE. On average rev-vdW-DF2 put the 7 from the gas 0.56 eV (77%) too low, the 5 splittings on the surface 0.29 eV (31%) too low and the 3 recombinations 0.28 eV (22%) too high. In rev-vdW-DF2, 29 differences between them of over 0.2 eV (0.87 on average) were 58% off, and 86% had the right sign. So rev-vdW-DF2 missed our pass mark (0.2 eV and 25%, with differences under 50% off and 85% right in sign). RPBE met it. Trends between faces are barely tested. No measured case had a halogen, a precursor or a large ligand, or was on Mo or a silicide.", "No measured case had B, Si, P, a bare cluster or a C–C scission, and the error in an energy of formation grows with each atom.", "A random 162 steps were searched again on PET-MAD alone, about three times as hard and from another seed. In rev-vdW-DF2 its top was over 0.1 eV lower (about 14% of a typical barrier) in 24, and that much higher in 11. Only 10 of the lower ones were converged saddles that lead to the products, and those were at most 0.5 eV lower.", "As a test of the program alone, VASP made r²SCAN+rVV10 single points on the same structures for 1099 steps of smaller fragments without spin. Its barriers differed from our DFT code's by a mean 0.004 eV (0.6% of their mean size), and by at most 0.03."], "outcome": "The top is a saddle that was converged on DFT's forces, with a negative curvature along its mode. DFT relaxations from its two sides gave the structures before and after it. Those could stop at 0.05 eV/Å, so either may be a shelf and no true minimum.", "top_above_the_reactants_eV": {"rev-vdW-DF2": 0.97, "r²SCAN+rVV10": 1.04, "optB88-vdW": 0.89, "RPBE": 0.99, "range": "0.15 eV, 15% of their mean size (0.15 eV without RPBE)"}, "reaction_energy_eV": {"rev-vdW-DF2": -0.92, "r²SCAN+rVV10": -1.0, "optB88-vdW": -0.87, "RPBE": -0.84, "range": "0.16 eV, 18% of their mean size (0.13 eV without RPBE)", "signs": "agree"}, "rates": {"about": "By transition-state theory, at kT/h over the highest in free energy of the top and the two sides, with no tunnelling, diffusion or count of equivalent paths. Where two fragments meet, a constant is per site, and is to be multiplied by both coverages. The adsorbate's atoms vibrate harmonically on a rigid slab, with imaginary modes and those under 50 cm⁻¹ raised to that, which understates the entropy of what is loosely bound.", "°C": [200, 300, 400], "forward": {"rev-vdW-DF2_zero_point_change_to_the_top_eV": -0.01, "rev-vdW-DF2_prefactor_over_the_top_at_300_°C_per_s": "5.7e+12", "log10_rate_constant_per_s": {"rev-vdW-DF2": [2.5, 4.3, 5.6], "r²SCAN+rVV10": [1.7, 3.7, 5.0], "optB88-vdW": [3.3, 5.0, 6.1], "RPBE": [2.2, 4.1, 5.4], "range": [1.6, 1.3, 1.1], "range_without_RPBE": [1.6, 1.3, 1.1]}}, "backward": {"rev-vdW-DF2_zero_point_change_to_the_top_eV": -0.01, "rev-vdW-DF2_prefactor_over_the_top_at_300_°C_per_s": "9.1e+12", "log10_rate_constant_per_s": {"rev-vdW-DF2": [-7.0, -3.5, -1.0], "r²SCAN+rVV10": [-8.6, -4.9, -2.2], "optB88-vdW": [-5.7, -2.5, -0.1], "RPBE": [-6.5, -3.1, -0.7], "range": [2.9, 2.4, 2.1], "range_without_RPBE": [2.9, 2.4, 2.1]}}}, "in_rev-vdW-DF2": {"apart": {"cyclo[SiSiSi]*": "Si to 5 Ru (×2); Si to 3 Ru", "SiSiSi*": "Si to 5 Ru (×3)"}, "along_the_path": {"before": {"eV_against_the_top_on_the_structures_mesh": -0.94, "parting_Si1–Si2_Å": 2.83, "bonded": "Si to 5 Ru (×2); Si to 3 Ru"}, "top": {"eV_against_the_top_on_the_structures_mesh": 0.0, "parting_Si1–Si2_Å": 4.16, "bonded": "Si to 5 Ru; Si to 4 Ru; Si to 3 Ru"}, "after": {"eV_against_the_top_on_the_structures_mesh": -1.82, "parting_Si1–Si2_Å": 5.2, "bonded": "Si to 5 Ru (×3)"}}, "at_the_top": {"bonds_to_the_slab_Å": {"Si1–Ru(s)": [2.4, 2.41, 2.52, 2.54, 2.81], "Si2–Ru(s)": [2.34, 2.61, 2.67, 2.78], "Si3–Ru(s)": [2.38, 2.52, 2.81]}, "own_bonds_Å": {"Si1–Si3": 2.36, "Si2–Si3": 2.56}, "bader_charge_e": 0.71, "bader_charges_e": {"Si1": 0.28, "Si2": 0.29, "Si3": 0.14}, "work_function_eV": {"clean": 4.87, "with_it": 4.9}, "d_band_centre_of_the_bonded_atoms_when_clean_eV": -1.46, "largest_move_of_a_slab_atom_Å": 0.13, "wavenumbers_cm-1": "76i 89 160 208 213 255 280 303 405", "structure_Å": "Si1 0.00 0.00 0.50; Si2 -1.10 4.00 0.73; Si3 -1.70 1.53 1.05; Ru(s) -0.52 1.48 -1.50; Ru(s) -0.21 -1.29 -1.52; Ru(s) -2.57 -0.13 -0.64; Ru(s) 1.76 1.71 -0.09; Ru(s) 2.10 -1.01 -0.10; Ru(s) -0.82 4.17 -1.59; Ru(s) -3.14 5.25 -0.70; Ru(s) -2.89 2.62 -0.69; Ru(s) 1.34 4.40 -0.09"}}, "doubts": ["Some of these results are doubtful; see the notes after them."], "notes_on_the_results": {"doubts": ["cyclo[SiSiSi]* has Si and Si 2.83 Å apart, well beyond a single bond, so they're neighbours with at most a weak bond, and parting them may be no more than a hop.", "SiSiSi* has Si and Si 2.82 Å apart, well beyond a single bond, so they're neighbours with at most a weak bond, and parting them may be no more than a hop."]}, "run_times": ["a search for a fragment's poses with the learned potential PET-MAD (83 atoms): 449 s on 16 vCPUs (Intel Xeon).", "a search for a step's saddles with the learned potential PET-MAD (83 atoms): 532 s on 16 vCPUs (AMD EPYC).", "rev-vdW-DF2 search for a saddle and its ends in our DFT code, with the learned potential PET-MAD choosing the steps (83 atoms): 534 s on 16 vCPUs (AMD EPYC).", "rev-vdW-DF2 relaxation of a slab in our DFT code (80 atoms): 45 s on 16 vCPUs (AMD EPYC).", "rev-vdW-DF2 single point on a slab in our DFT code, with a search for lower electronic states, 3 runs (80 to 83 atoms): 29 to 437 s each on 16 vCPUs (AMD EPYC).", "r²SCAN+rVV10 single point on a slab in our DFT code, with a search for lower electronic states, 2 runs (80 to 83 atoms): 156 to 201 s each on 16 vCPUs (AMD EPYC).", "optB88-vdW single point on a slab in our DFT code, with a search for lower electronic states, 2 runs (80 to 83 atoms): 54 to 58 s each on 16 vCPUs (AMD EPYC).", "RPBE single point on a slab in our DFT code, with a search for lower electronic states, 2 runs (80 to 83 atoms): 37 to 39 s each on 16 vCPUs (AMD EPYC).", "searches for saddles and their ends with a learned potential, and not DFT (83 atoms): 21 s on one shared H100.", "rev-vdW-DF2 force constants of an adsorbate by finite differences in our DFT code (83 atoms): 352 s on 16 vCPUs (AMD EPYC)."]}